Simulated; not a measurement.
{"formula": "Ca3MgFe2(CO3)6", "space_group": "P-1", "property": "electronic permittivity and Born charges", "method": {"name": "HSE06 perturbation theory, with the ions held, on the structure from r²SCAN+U (U = 2.5 eV on Fe), in its magnetic order", "program": "dft", "known_error": "In our tests of HSE06 on 15 magnetic insulators, beside four in which it gave no value or didn't finish, the electronic permittivity was typically 6% from the measured one, and no crystal's mean error was much over 10%, except in two compounds of Eu, whose values were 20 and 51% too high."}, "notes": ["The indices and the reflectance, at normal incidence, hold well below the gap and above the vibrations, and the polarisability is by Clausius and Mossotti's relation. A single permittivity is a mean over directions, and the single index and the reflectance follow from the mean electronic permittivity. The principal indices are listed lowest first, and the birefringence is their spread.", "Tensors have x along a and y in the plane of a and b, and a Born tensor is that of the atom at its site's listed position, with a row for each direction of the field. An element's sites are numbered in the structure's order.", "The structure's stability wasn't tested in HSE06.", "The remaining notes are on the crystal's structure and ground state.", "In our tests on oxides, the gap in r²SCAN with a U missed measured ones by 0.5 eV on average, and was about as often too wide as too narrow.", "r²SCAN+U can choose the wrong magnetic order, or give one to a crystal that really has none.", "With a U, an order of the d orbitals can distort a crystal far more than it really does."], "structure": {"cell": {"a": 4.811, "b": 4.83, "c": 16.095, "alpha": 90.37, "beta": 90.38, "gamma": 119.43}, "sites": [["Ca", "1a", 0, 0, 0], ["Ca", "2i", 0.3283, 0.6633, 0.3364], ["Mg", "1b", 0, 0, 0.5], ["Fe", "2i", 0.3361, 0.6682, 0.832], ["C", "2i", 0.0057, 0.0015, 0.7542], ["C", "2i", 0.3341, 0.6657, 0.09], ["C", "2i", 0.3366, 0.6687, 0.575], ["O", "2i", 0.0298, 0.7467, 0.7545], ["O", "2i", 0.0571, 0.6423, 0.0884], ["O", "2i", 0.0923, 0.3882, 0.5762], ["O", "2i", 0.2592, 0.275, 0.7527], ["O", "2i", 0.2705, 0.0201, 0.2477], ["O", "2i", 0.2988, 0.9143, 0.5762], ["O", "2i", 0.3603, 0.412, 0.09], ["O", "2i", 0.3804, 0.2955, 0.4242], ["O", "2i", 0.4136, 0.0601, 0.9115]], "relaxed_in": "r²SCAN+U (U = 2.5 eV on Fe)", "starting_structure": "a calculated one from the Materials Project"}, "values": {"electronic_permittivity": 2.76, "refractive_index": 1.66, "principal_refractive_indices": [1.531, 1.719, 1.724], "birefringence": 0.192, "reflectance_below_the_gap": 0.062, "electronic_polarisability_Å3_per_formula_unit": 28.7, "electronic_permittivity_tensor": [[2.97, 0, 0.01], [0, 2.95, 0], [0.01, 0, 2.35]], "born_charges_e": [{"site": "Ca1", "mean": 2.48, "tensor": [[2.47, -0.17, 0], [0.18, 2.45, 0], [-0.01, -0.01, 2.5]]}, {"site": "Ca2", "mean": 2.48, "tensor": [[2.46, -0.18, 0.01], [0.19, 2.46, -0.01], [0, -0.01, 2.51]]}, {"site": "Mg", "mean": 2.31, "tensor": [[2.36, 0.25, 0.02], [-0.24, 2.38, -0.01], [0, 0, 2.18]]}, {"site": "Fe", "mean": 2.38, "tensor": [[2.59, 0.17, 0.17], [-0.34, 2.46, -0.04], [0.14, -0.01, 2.09]]}, {"site": "C1", "mean": 2.37, "tensor": [[3.39, -0.17, 0.04], [0.17, 3.35, -0.02], [0.05, -0.05, 0.38]]}, {"site": "C2", "mean": 2.37, "tensor": [[3.39, -0.16, 0.03], [0.17, 3.34, -0.02], [0.05, -0.04, 0.38]]}, {"site": "C3", "mean": 2.25, "tensor": [[3.13, 0.06, -0.01], [-0.05, 3.14, 0], [-0.01, 0, 0.49]]}, {"site": "O1", "mean": -1.63, "tensor": [[-1.8, 0.74, -0.27], [0.65, -2.17, -0.08], [-0.22, -0.07, -0.91]]}, {"site": "O2", "mean": -1.58, "tensor": [[-2.64, -0.1, -0.03], [-0.2, -1.24, 0.24], [-0.05, 0.2, -0.87]]}, {"site": "O3", "mean": -1.55, "tensor": [[-1.46, -0.52, 0.18], [-0.46, -2.25, -0.01], [0.14, -0.06, -0.94]]}, {"site": "O4", "mean": -1.59, "tensor": [[-1.48, -0.48, 0.19], [-0.55, -2.4, -0.12], [0.16, -0.08, -0.9]]}, {"site": "O5", "mean": -1.59, "tensor": [[-2.64, -0.09, -0.04], [-0.19, -1.24, 0.24], [-0.06, 0.21, -0.87]]}, {"site": "O6", "mean": -1.55, "tensor": [[-1.62, 0.56, -0.11], [0.61, -2.07, -0.14], [-0.12, -0.09, -0.94]]}, {"site": "O7", "mean": -1.63, "tensor": [[-1.81, 0.74, -0.28], [0.65, -2.16, -0.08], [-0.22, -0.08, -0.91]]}, {"site": "O8", "mean": -1.54, "tensor": [[-2.46, -0.13, -0.07], [-0.07, -1.23, 0.16], [-0.01, 0.15, -0.94]]}, {"site": "O9", "mean": -1.59, "tensor": [[-1.47, -0.48, 0.19], [-0.54, -2.4, -0.13], [0.16, -0.08, -0.9]]}]}, "ground_state": {"method": "r²SCAN+U", "program": "dft", "energy_above_hull_meV_per_atom": 1, "magnetic_order": "antiferromagnetic"}, "notes_on_the_results": {"notes": ["The remaining notes are on the crystal's structure and ground state.", "The crystal's relaxation began in space group P-3 with 30 atoms in the primitive cell, and didn't keep that symmetry."]}, "run_times": {"this_property": ["HSE06 single point (60 atoms, 6 k-points, spin-polarised): 23 min on 16 vCPUs (AMD EPYC).", "HSE06 DFPT permittivity and Born charges with their ground state (60 atoms, 6 k-points, further k-points of its own for the field's response, spin-polarised): 13 min on 32 vCPUs (AMD EPYC).", "Together these used 13 vCPU-hours."]}}